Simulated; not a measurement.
{"formula": "Tl2BeBr4", "space_group": "P2_1/m", "property": "effective masses", "method": {"name": "r²SCAN+rVV10 without spin–orbit coupling or phonons, as the bare bands' conductivity masses, averaged over each edge's carriers at 300 K", "program": "The DFT code and BoltzTraP2 26.3.1", "known_error": "Without spin–orbit coupling, masses in compounds of Tl, Pb, Bi, Po or At can be far off, and in our tests on two lead chalcogenides were about four times the measured ones or more."}, "notes": ["A carrier's mass is the harmonic mean over directions.", "The distance to the next band is the least at one k-point, among the states within 0.1 eV of the edge.", "Spin–orbit coupling on its heavy atoms can change the masses markedly.", "Coordinates of k are in the reciprocal axes of the conventional cell.", "The remaining notes are on the crystal's structure and ground state.", "Without spin–orbit coupling, the gap in r²SCAN+rVV10 of a halide of Tl or Pb is typically about 10% too narrow.", "With spin–orbit coupling a gap in r²SCAN+rVV10 is usually too narrow, so it needn't be nearer the real one than the gap without."], "values": {"electron_mass_mₑ": 0.48, "electron_masses_by_direction_mₑ": {"along b": 0.41, "at 12° from [10−1]": 0.45, "at 7° from [101]": 0.62}, "electron_density_of_states_mass_mₑ": 0.75, "effective_density_of_conduction_states_at_300_K_per_cm3": 1.6e+19, "conduction_bottom_at": "near k = (0.5, 0.37, 0)", "distance_to_the_next_conduction_band_eV": 0.1, "hole_mass_mₑ": 1.4, "hole_masses_by_direction_mₑ": {"at 20° from the normal to the bc plane": 0.77, "at 8° from [10−1]": 1.9, "along b": 3.7}, "hole_density_of_states_mass_mₑ": 3.5, "effective_density_of_valence_states_at_300_K_per_cm3": 1.7e+20, "valence_top_at": "near k = (0.46, 0, 0.11)", "distance_to_the_next_valence_band_eV": 0.03}, "structure": {"cell": {"a": 6.712, "b": 7.054, "c": 9.334, "beta": 109.79}, "sites": [["Tl", "2e", 0.198, 0.25, 0.0308], ["Tl", "2e", 0.3166, 0.25, 0.5953], ["Be", "2e", 0.8187, 0.25, 0.2253], ["Br", "2e", 0.591, 0.25, 0.3455], ["Br", "2e", 0.6592, 0.25, 0.9749], ["Br", "4f", 0.0247, 0.0027, 0.2901]], "relaxed_in": "r²SCAN+rVV10", "starting_structure": "a guess, made by putting other elements into another crystal's structure, and relaxing or resizing it with learned potentials"}, "ground_state": {"method": "r²SCAN+rVV10", "program": "dft", "energy_above_hull_meV_per_atom": 0, "magnetic_order": "none"}, "notes_on_the_results": {"notes": ["The remaining notes are on the crystal's structure and ground state.", "An estimate puts this formula's other structure higher. It rests on a stored DFT result in the DFT code's r²SCAN, shifted by a fit to the scale of the DFT code's r²SCAN+rVV10. Only the shift depends on a structure that a learned potential relaxed."]}, "run_times": {"this_property": ["r²SCAN+rVV10 single point with band energies, 6 runs (14 atoms, 24 k-points): from 7 s (bands at 26 k-points) to 30 s (bands at 320 k-points) on 16 vCPUs (Intel Xeon), summing to 2.0 min.", "r²SCAN+rVV10 single point with band energies (14 atoms, 24 k-points, bands at 2 k-points): 10 s on 4 vCPUs (Intel Xeon).", "BoltzTraP2, band interpolation and Boltzmann transport (14 atoms, 6 bands, 562 irreducible k-points): 29 s on 4 vCPUs (Intel Xeon).", "Together these used 34 vCPU-minutes."]}}